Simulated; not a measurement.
{"formula": "NiRh2PtAl4", "space_group": "R-3m", "property": "relaxed structure and formation energy", "method": {"name": "r²SCAN", "program": "dft", "known_error": "On magnetic metals in our tests, it missed measured formation enthalpies by 0.08 eV per atom and volumes by 2% on average. Its competing phases and elements may have used any of our builds. Put on one zero, their energies agreed within 0.13 meV per atom in nine of ten, but about one magnetic run in fifty ended in another state."}, "notes": ["A learned potential took the relaxation's first steps, and DFT finished it. No distortion of lower symmetry was looked for, except any that an order of spins or orbitals brings, so the crystal may be unstable against one.", "The values with spin–orbit coupling rest on a further run, with no atom moved and the spins started along c. All the others leave it out.", "The hull is built from a list of measured and predicted phases of these elements, in the same method. Most of those were relaxed by a learned potential and then loosely by DFT, which in a few left the potential's cell as it was.", "In our tests the cohesive energies of 22 transition metals missed by 0.4 eV per atom on average, and a compound carries its elements' errors in proportion.", "The states at the Fermi level are averaged over about 0.1 eV.", "A label such as Al1 counts that element's sites, in the structure's order.", "The formation energy is relative to ferromagnetic fcc Ni, fcc Rh, fcc Pt and fcc Al.", "Our list of phases has no other structure of this formula, so none was compared."], "caution": "Some of these results are doubtful; see the notes after them.", "structure": {"cell": {"a": 4.209, "c": 20.655}, "sites": [["Ni", "3a", 0, 0, 0], ["Rh", "6c", 0, 0, 0.2491], ["Pt", "3b", 0, 0, 0.5], ["Al", "6c", 0, 0, 0.1208], ["Al", "6c", 0, 0, 0.3715]], "relaxed_in": "r²SCAN", "before_relaxation": {"source": "a calculated one from the Alexandria database", "space_group": "R-3m", "cell": {"a": 4.25, "c": 20.82}, "sites": [["Ni", "3a", 0, 0, 0], ["Rh", "6c", 0, 0, 0.2491], ["Pt", "3b", 0, 0, 0.5], ["Al", "6c", 0, 0, 0.1208], ["Al", "6c", 0, 0, 0.3716]]}}, "values": {"formation_energy_eV_per_atom": -0.96, "energy_above_hull_meV_per_atom": 70, "cohesive_energy_eV_per_atom": 5.41, "band_gap_eV": 0.0, "states_at_fermi_level_per_eV_per_atom": 0.59, "unenhanced_sommerfeld_coefficient_mJ_per_K2_per_mol_of_atoms": 1.39, "density_g_per_cm3": 8.92, "volume_Å3_per_atom": 13.2, "magnetic_order": "antiferromagnetic", "kind_of_order_is_decided_in_this_method": false, "net_moment_μB_per_formula_unit": 0.0, "formation_energy_with_spin_orbit_eV_per_atom": -0.951, "band_gap_with_spin_orbit_eV": 0.0, "states_at_fermi_level_with_spin_orbit_per_eV_per_atom": 0.59, "dimensions_of_bonding": 3, "is_polar": false, "nearest_neighbours_Å": {"Ni–Al": 2.5, "Rh–Al": 2.53, "Pt–Al": 2.61}, "neighbours": {"Ni": "8 Al (2 at 2.50 and 6 at 2.55 Å) and 6 Rh at 2.99 Å", "Rh": "8 Al at 2.53 to 2.65 Å, 3 Pt at 2.97 Å and 3 Ni at 2.99 Å", "Pt": "8 Al (6 at 2.61 and 2 at 2.65 Å) and 6 Rh at 2.97 Å", "Al1": "1 Ni at 2.50 Å, 4 Rh (3 at 2.54 and 1 at 2.65 Å), 3 Pt at 2.61 Å and 3 Al at 2.97 Å", "Al2": "4 Rh (1 at 2.53 and 3 at 2.61 Å), 3 Ni at 2.55 Å, 1 Pt at 2.65 Å and 6 Al (3 at 2.90 and 3 at 2.97 Å)"}, "lowest_mixture_of_other_formulas": [{"formula": "RhAl", "space_group": "Pm-3m", "share_of_atoms": 0.5, "formation_energy_eV_per_atom": -1.167, "structure_is_from": "the Materials Project"}, {"formula": "NiAl", "space_group": "Pm-3m", "share_of_atoms": 0.25, "formation_energy_eV_per_atom": -0.676, "structure_is_from": "the Materials Project"}, {"formula": "PtAl", "space_group": "P2_13", "share_of_atoms": 0.25, "formation_energy_eV_per_atom": -1.11, "structure_is_from": "the Materials Project"}], "energy_above_that_mixture_meV_per_atom": 70}, "notes_on_the_results": {"notes": ["The magnetic order is undecided, since the lowest states are too close to rank with confidence. Only some starts reach its moments, and DFT often gives such a metal moments that the real one lacks, so this one's may not be real."]}, "run_times": {"relaxation_and_ground_state": ["The learned potential PET-OMat, first guess at the structure, which DFT may not use (8 atoms): 10 s on 4 vCPUs (AMD EPYC).", "r²SCAN single point, 8 runs: from 5 s (8 atoms, 338 k-points, light settings) to 15 s (16 atoms, 169 k-points, spin-polarised, light settings) on 4 vCPUs (AMD EPYC), summing to 72 s.", "r²SCAN single point, 3 runs (16 atoms, spin-polarised): from 14 s (196 k-points, light settings) to 16 s (432 k-points) on 16 vCPUs (AMD EPYC), summing to 44 s.", "r²SCAN relaxation, 4 runs (4 steps): from 8 s (8 atoms, 864 k-points) to 22 s (16 atoms, 432 k-points, spin-polarised) on 16 vCPUs (AMD EPYC), summing to 50 s.", "r²SCAN single point with band energies (16 atoms, 432 k-points, bands at 111 k-points, spin-polarised): 24 s on 16 vCPUs (AMD EPYC).", "r²SCAN single point with density of states (16 atoms, 98 k-points, 784-point k-mesh for the density of states, spin-polarised): 14 s on 16 vCPUs (AMD EPYC).", "r²SCAN+SOC single point with density of states (16 atoms, 98 k-points, 784-point k-mesh for the density of states): 46 s on 16 vCPUs (AMD EPYC).", "Together these used 53 vCPU-minutes."]}}